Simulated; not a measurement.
{"material": "amorphous SiO₂/largely crystalline HfO₂ with an oxide layer of 75% Gd and 25% Ba", "family": "dipole layers between amorphous silica and largely crystalline hafnia", "design": {"dopant": "Ba", "codopant": "Gd", "share": 75}, "added_cations_1e14_per_cm2": {"Ba": 1.81, "Gd": 5.44}, "method": "Learned potentials made this structure. NEP89 quenched the two films, and PET-MAD relaxed them, and then, with every mass set to 25 u, melted the middle of the stack at 5000 K, held it at 3200 K for 4.5 ps, cooled it to 1400 K in 9 ps and then to 100 K, and relaxed it. r²SCAN in VASP at 420 eV (PAW, Γ point, dipole correction) then relaxed it for up to 12 steps, towards 0.12 eV/Å. Atoms tagged 0 stayed where the potentials put them, and those tagged 2 moved as one body. A threshold shift is the vacuum step of a blank, which is the same stack with a layer of HfO₂, less this stack's. The learned potential is poor for open 4f shells, so it melted Y in place of Gd, and only the DFT relaxation tells the two apart. There Gd is trivalent, with its 4f electrons held in the core, so their levels are left out of the gap. Our DFT code has no PAW file of Eu, Gd or Yb with 4f in the core, so VASP calculated these cells. The undoped ones are our DFT code's.", "check_against_measurements": "This method missed its check: for six elements, differences between mean shifts were 0.32 V off, where 0.25 was allowed and predicting no change gives 0.44. That supports a large change's direction, and not its size. The other quantities are unchecked. No measured shift was compared for Ba. Measured with Gd alone, in other stacks: about −0.35 V from a cap of unknown dose, though +0.11 V without the gate's silicon overlayer (Caraveo-Frescas et al., Applied Physics Letters, 2012).", "limits": "There is no silicon channel, gate metal or fixed charge, and the layer was put at the interface by hand. The potentials have no explicit long-range electrostatics. PET-MAD's energies favour large dipoles more than r²SCAN's do, so it probably exaggerates differences between layers. The slab's free faces can set its gap. The melt's height is fixed by an assumed volume for each oxide, which the added thickness mostly repeats.", "note": "This is one small glass. Its step scatters from glass to glass by 0.6 to 1.2 V, depending on the layer, so only the mean of many is a prediction. A state's shares are of its weight inside VASP's PAW spheres, and another division would give other shares.", "zero_of_the_shifts": "The blank only adds HfO₂ to HfO₂, which should shift nothing, yet its vacuum step lies 0.26 ± 0.05 V from that of the stack with no layer, for an unknown cause. So the zero of these shifts is unsure by about that much, and those from the blank were mostly more negative than the measured ones.", "threshold_shift_of_all_cells_V": {"mean": -0.857, "standard_error": 0.074, "cells": 128, "mean_from_the_stack_with_no_layer": -0.592}, "r2SCAN": {"vacuum_step_hafnia_less_silica_eV": 0.101, "slab_gap_eV": 3.832, "highest_filled_state_shares": {"O": 0.9, "Si": 0.0, "Hf": 0.08, "Ba": 0.0, "Gd": 0.02}, "lowest_empty_state_shares": {"O": 0.44, "Si": 0.16, "Hf": 0.07, "Ba": 0.03, "Gd": 0.3}, "threshold_shift_V": -2.1, "largest_force_left_eV_per_angstrom": 0.293, "dopants": {"Ba": {"effective_coordination_number": 4.37, "oxygen_bond_angstrom": 2.656, "share_of_its_oxygens_on_Si": 0.8, "share_of_its_oxygens_on_Hf": 0.1}, "Gd": {"effective_coordination_number": 5.1, "oxygen_bond_angstrom": 2.255, "share_of_its_oxygens_on_Si": 0.42, "share_of_its_oxygens_on_Hf": 0.54}}, "Si_O_Si_bridges": 43, "oxygens_on_one_Si": 10, "O_O_bonds": 0}, "HSE06_on_that_structure": {"slab_gap_eV": 4.818}, "structure_from_the_learned_potentials": {"cell_angstrom": [10.5, 10.5, 29.0], "elements": "O O O O Si O O Si O O O Si O O Si O O Si O O O O O O O O O O Si O Si O Si O O Si O Si O O O O Si O Si O O Si O O Si Si Si O O Si O O O O O Si Si O Si Si O Si Si Si O O O O O O O O O O O Hf Hf O Hf Hf O O O O O O O O O O O O O Hf O Hf O Hf O O O Hf O O O O Hf O O O O O Hf O Hf O Hf Hf Hf Hf Hf Hf Hf Hf O O O Hf Hf O O Hf O O O Hf O Hf Ba Gd O O O O O O Gd Gd O Ba O Gd O Gd Gd O O", "tags": "1011110101001111001100110100100110001000100101010101011100000001010010011121111122212121112221212222221212111222111122121121111121221222222211121111111111111111111", "positions_angstrom": [[1.254, 1.782, 9.834], [8.316, 8.392, 5.25], [2.272, 2.968, 11.752], [1.683, 9.04, 13.648], [2.58, 1.653, 10.83], [9.025, 4.663, 12.478], [6.318, 6.711, 5.071], [2.152, 2.871, 13.431], [1.421, 1.264, 5.325], [6.022, 0.399, 10.371], [6.534, 1.057, 5.75], [5.37, 5.598, 5.763], [3.973, 9.437, 9.831], [4.394, 5.207, 9.486], [8.601, 9.032, 11.374], [4.868, 3.91, 11.816], [9.181, 1.003, 5.391], [1.27, 0.757, 8.622], [7.87, 10.376, 12.062], [6.17, 1.802, 12.705], [0.269, 9.429, 5.526], [5.67, 9.144, 5.558], [7.916, 7.752, 12.041], [2.95, 7.335, 8.856], [2.613, 5.385, 7.366], [6.888, 5.117, 10.787], [7.86, 4.992, 7.927], [8.038, 2.604, 7.108], [5.265, 5.219, 10.919], [3.978, 0.631, 5.526], [2.709, 4.539, 5.982], [9.282, 6.081, 10.024], [2.56, 8.681, 9.75], [3.137, 3.019, 6.279], [5.168, 0.045, 7.823], [8.206, 8.943, 8.15], [1.429, 9.703, 9.173], [0.126, 0.5, 5.909], [1.202, 4.577, 5.39], [2.591, 0.856, 7.695], [2.707, 0.406, 11.776], [9.595, 8.329, 7.572], [6.825, 8.054, 5.833], [4.785, 6.494, 11.737], [2.78, 1.459, 6.194], [3.868, 1.636, 9.802], [8.992, 4.563, 5.588], [8.487, 4.924, 11.018], [10.44, 6.802, 5.597], [5.348, 9.807, 12.807], [10.389, 5.257, 6.07], [0.914, 8.344, 12.44], [3.793, 6.082, 8.207], [10.165, 9.191, 11.779], [9.086, 3.766, 9.916], [6.3, 0.339, 11.973], [3.939, 5.173, 5.094], [8.042, 10.459, 7.585], [7.034, 8.044, 7.462], [0.086, 0.824, 7.521], [4.993, 6.322, 7.164], [9.786, 8.22, 5.956], [7.77, 4.099, 6.578], [8.312, 9.019, 9.755], [9.235, 4.966, 8.797], [4.736, 0.292, 9.389], [6.305, 4.276, 5.919], [5.329, 0.082, 6.2], [5.217, 3.062, 13.149], [7.97, 1.132, 6.473], [10.423, 5.112, 7.705], [1.96, 8.055, 11.131], [2.14, 1.825, 18.248], [9.839, 3.582, 20.176], [5.678, 7.108, 23.874], [7.263, 8.592, 18.161], [4.545, 3.532, 20.254], [3.945, 3.68, 16.532], [4.576, 0.146, 20.324], [9.914, 5.585, 18.227], [8.44, 1.857, 22.112], [1.72, 8.854, 23.501], [4.306, 0.105, 22.402], [9.837, 8.762, 18.256], [9.554, 3.607, 22.401], [6.096, 5.303, 19.804], [5.718, 5.352, 21.918], [3.773, 2.446, 13.73], [7.145, 7.05, 20.153], [9.813, 7.129, 20.318], [8.12, 7.103, 23.927], [2.868, 0.104, 23.925], [3.191, 5.355, 22.113], [9.793, 0.08, 20.216], [0.427, 7.107, 23.873], [7.092, 3.533, 19.657], [5.678, 3.604, 23.876], [0.47, 8.853, 21.916], [2.868, 3.604, 23.929], [1.72, 5.354, 23.501], [8.119, 0.104, 23.925], [6.972, 8.854, 23.502], [7.079, 0.257, 19.56], [1.72, 1.852, 23.501], [1.808, 3.596, 19.975], [0.468, 5.355, 21.915], [4.725, 1.743, 18.207], [0.736, 8.855, 19.802], [1.808, 7.111, 19.996], [3.191, 1.856, 22.112], [8.442, 8.854, 22.112], [8.44, 5.356, 22.111], [8.599, 7.083, 18.698], [7.253, 5.659, 17.933], [4.706, 5.287, 18.415], [6.376, 7.288, 15.027], [8.119, 3.606, 23.928], [5.718, 1.846, 21.919], [3.349, 7.121, 18.454], [0.468, 1.846, 21.917], [3.274, 3.644, 18.533], [6.864, 2.888, 16.837], [6.971, 1.853, 23.503], [5.985, 8.85, 19.814], [3.236, 0.142, 18.736], [0.734, 5.347, 19.763], [0.55, 1.878, 19.736], [5.194, 2.224, 16.174], [4.305, 3.606, 22.405], [5.934, 1.918, 19.85], [2.868, 7.104, 23.926], [5.719, 8.852, 21.918], [2.208, 8.92, 18.262], [9.556, 0.106, 22.4], [6.971, 5.354, 23.503], [3.191, 8.855, 22.112], [0.428, 3.606, 23.871], [4.306, 7.106, 22.402], [5.678, 0.106, 23.874], [0.427, 0.105, 23.873], [4.641, 0.302, 15.626], [8.614, 10.415, 18.248], [4.738, 9.188, 18.283], [9.556, 7.105, 22.4], [1.542, 5.397, 11.065], [6.046, 7.707, 12.967], [9.376, 3.939, 15.686], [9.684, 1.669, 18.091], [0.435, 6.863, 12.87], [1.809, 0.125, 20.132], [2.201, 5.382, 18.203], [1.558, 4.318, 13.748], [5.903, 9.029, 16.384], [5.577, 5.486, 16.307], [4.284, 7.199, 16.663], [9.135, 1.585, 14.834], [4.587, 7.234, 20.148], [10.17, 5.241, 14.24], [5.811, 3.721, 14.48], [8.666, 3.747, 17.831], [3.135, 0.052, 13.836], [7.78, 0.015, 16.436], [1.42, 1.611, 14.078]]}, "structure_after_r2SCAN": {"cell_angstrom": [10.5, 10.5, 29.0], "elements": "O O O O Si O O Si O O O Si O O Si O O Si O O O O O O O O O O Si O Si O Si O O Si O Si O O O O Si O Si O O Si O O Si Si Si O O Si O O O O O Si Si O Si Si O Si Si Si O O O O O O O O O O O Hf Hf O Hf Hf O O O O O O O O O O O O O Hf O Hf O Hf O O O Hf O O O O Hf O O O O O Hf O Hf O Hf Hf Hf Hf Hf Hf Hf Hf O O O Hf Hf O O Hf O O O Hf O Hf Ba Gd O O O O O O Gd Gd O Ba O Gd O Gd Gd O O", "tags": "1011110101001111001100110100100110001000100101010101011100000001010010011121111122212121112221212222221212111222111122121121111121221222222211121111111111111111111", "positions_angstrom": [[1.252, 1.803, 9.815], [8.316, 8.392, 5.25], [2.36, 3.069, 11.669], [1.523, 9.156, 13.63], [2.606, 1.722, 10.778], [9.104, 4.815, 12.48], [6.318, 6.711, 5.071], [2.262, 3.028, 13.354], [1.421, 1.264, 5.325], [6.021, 0.444, 10.381], [6.534, 1.057, 5.75], [5.37, 5.598, 5.763], [4.015, 9.447, 9.803], [4.446, 5.152, 9.392], [8.63, 9.035, 11.33], [5.044, 3.723, 11.541], [9.181, 1.003, 5.391], [1.27, 0.757, 8.622], [7.885, 10.346, 12.034], [6.254, 1.764, 12.75], [0.269, 9.429, 5.526], [5.67, 9.144, 5.558], [8.036, 7.723, 12.007], [2.968, 7.323, 8.898], [2.613, 5.385, 7.366], [6.912, 5.325, 10.831], [7.86, 4.992, 7.927], [8.038, 2.604, 7.108], [5.278, 5.155, 10.826], [3.978, 0.631, 5.526], [2.709, 4.539, 5.982], [9.315, 6.143, 9.961], [2.594, 8.71, 9.744], [3.137, 3.019, 6.279], [5.168, 0.045, 7.823], [8.206, 8.943, 8.15], [1.451, 9.699, 9.14], [0.126, 0.5, 5.909], [1.202, 4.577, 5.39], [2.591, 0.856, 7.695], [2.742, 0.472, 11.715], [9.595, 8.329, 7.572], [6.825, 8.054, 5.833], [4.602, 6.309, 11.697], [2.78, 1.459, 6.194], [3.876, 1.672, 9.73], [8.992, 4.563, 5.588], [8.527, 5.065, 11.038], [10.44, 6.802, 5.597], [5.363, 9.783, 12.775], [10.389, 5.257, 6.07], [0.889, 8.437, 12.372], [3.793, 6.082, 8.207], [10.198, 9.282, 11.624], [9.033, 3.822, 9.958], [6.326, 0.327, 11.976], [3.939, 5.173, 5.094], [8.042, 10.459, 7.585], [7.034, 8.044, 7.462], [0.086, 0.824, 7.521], [4.993, 6.322, 7.164], [9.786, 8.22, 5.956], [7.77, 4.099, 6.578], [8.253, 9.027, 9.738], [9.235, 4.966, 8.797], [4.754, 0.324, 9.382], [6.305, 4.276, 5.919], [5.329, 0.082, 6.2], [5.328, 3.091, 12.991], [7.97, 1.132, 6.473], [10.423, 5.112, 7.705], [2.033, 8.161, 11.159], [2.061, 2.089, 17.804], [9.786, 3.856, 19.678], [5.624, 7.388, 23.398], [7.214, 8.87, 17.765], [4.466, 3.802, 19.798], [3.894, 3.901, 16.131], [4.518, 0.405, 19.861], [9.86, 5.894, 17.738], [8.387, 2.136, 21.636], [1.667, 9.133, 23.025], [4.253, 0.384, 21.925], [9.774, 9.016, 17.812], [9.501, 3.886, 21.925], [6.021, 5.615, 19.386], [5.665, 5.631, 21.442], [3.871, 2.564, 13.62], [7.093, 7.342, 19.73], [9.779, 7.388, 19.855], [8.066, 7.382, 23.451], [2.815, 0.384, 23.449], [3.138, 5.634, 21.637], [9.738, 0.324, 19.759], [0.374, 7.386, 23.397], [7.018, 3.856, 19.355], [5.624, 3.884, 23.4], [0.417, 9.132, 21.44], [2.815, 3.884, 23.453], [1.666, 5.634, 23.025], [8.066, 0.383, 23.449], [6.919, 9.133, 23.026], [6.998, 0.555, 19.108], [1.667, 2.132, 23.025], [1.731, 3.88, 19.516], [0.415, 5.634, 21.438], [4.586, 2.012, 17.839], [0.687, 9.124, 19.333], [1.766, 7.39, 19.51], [3.138, 2.135, 21.636], [8.389, 9.133, 21.636], [8.386, 5.635, 21.635], [8.532, 7.352, 18.271], [7.183, 5.91, 17.562], [4.6, 5.576, 18.012], [6.463, 7.382, 14.737], [8.066, 3.885, 23.452], [5.665, 2.126, 21.443], [3.299, 7.402, 18.004], [0.414, 2.125, 21.441], [3.193, 3.919, 18.113], [6.745, 3.036, 16.717], [6.918, 2.132, 23.027], [5.918, 9.136, 19.385], [3.185, 0.398, 18.281], [0.677, 5.641, 19.289], [0.525, 2.128, 19.277], [5.138, 2.42, 15.894], [4.252, 3.885, 21.929], [5.882, 2.231, 19.399], [2.815, 7.383, 23.45], [5.666, 9.132, 21.442], [2.144, 9.196, 17.789], [9.503, 0.385, 21.924], [6.918, 5.634, 23.027], [3.138, 9.134, 21.635], [0.375, 3.886, 23.394], [4.253, 7.386, 21.926], [5.625, 0.385, 23.398], [0.374, 0.384, 23.397], [4.554, 0.511, 15.473], [8.554, 10.667, 17.856], [4.666, 9.394, 17.862], [9.503, 7.384, 21.923], [1.649, 5.52, 11.07], [6.027, 7.644, 12.707], [9.386, 3.945, 15.444], [9.663, 1.866, 17.67], [0.433, 6.949, 12.728], [1.753, 0.387, 19.659], [2.125, 5.656, 17.743], [1.644, 4.465, 13.652], [5.9, 9.227, 15.964], [5.529, 5.677, 15.957], [4.193, 7.445, 16.179], [9.21, 1.671, 14.511], [4.536, 7.503, 19.705], [10.255, 5.443, 14.298], [5.91, 3.924, 14.213], [8.625, 3.944, 17.55], [3.04, 0.12, 13.833], [7.731, 0.256, 16.04], [1.479, 1.778, 13.963]]}, "run_times": ["melt and quench of 2 cells with the learned potential PET-MAD, 64 runs (163 atoms): 2,073 to 5,103 s each on 4 vCPUs (AMD EPYC, Intel Xeon).", "r²SCAN relaxation in VASP, 128 runs (163 atoms): 1,079 to 4,768 s each on 16 vCPUs (AMD EPYC, Intel Xeon).", "HSE06 single point in VASP, 4 runs (163 atoms): 1,829 to 2,457 s each on 16 vCPUs (AMD EPYC, Intel Xeon)."]}